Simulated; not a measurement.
{"formula": "Mg6RhCu2", "space_group": "P-3m1", "property": "orbital make-up of the electronic states", "method": {"name": "r²SCAN, with Löwdin's projections of the states", "program": "our DFT code", "known_error": "In our tests on 61 crystals, our DFT code and VASP agreed within 0.05 eV on a centre and 1 point on a share nine times in ten, but another choice of orbitals often changes a share by 10 to 60% of itself, and typically moves a centre by 0.1 eV, or by 0.3 for an early metal's d and 0.7 for a metal's p."}, "notes": ["Our DFT code projects the states on free atoms' orbitals, made orthogonal by Löwdin's method, and our own script averages over energy, so counts and shares are approximate.", "A shell's centre is the mean energy of the middle 80% of its filled states, over all its element's atoms, and its marks are the means around their 10% and 90% points. Its count includes its share of the bonds, so a formally empty shell has one too.", "Energies are from the Fermi level, and states are counted down to −12 eV. A shell may have gaps between its marks, so its centre is a mean and needn't be a level. Weight in a distant band can pull a mark far out, and the centre too.", "Densities of states are of both spins, and are converged to about 5%, except beside narrow peaks and in dips. Those at the Fermi level are averaged over about 0.1 eV, so beside a steep edge they take in its tail."], "caution": "Some of these results are doubtful; see the notes after them.", "values": {"filled_shells": {"Rh 4d": {"electrons_per_atom": 9.0, "centre_eV": -2.01, "lower_mark_eV": -3.4, "upper_mark_eV": -1.0}, "Cu 3d": {"electrons_per_atom": 9.9, "centre_eV": -3.1, "lower_mark_eV": -3.5, "upper_mark_eV": -2.4}}, "states_at_the_fermi_level_per_eV_per_atom": 0.36, "mean_states_per_eV_per_atom_in_ranges_from_the_fermi_level": {"−1.5 to 0 eV": 0.42, "−0.3 to 0 eV": 0.38, "0 to 0.3 eV": 0.35, "0 to 1.5 eV": 0.29}, "shares_at_the_fermi_level_percent": {"Rh 4d": 16, "Cu 3d": 5, "the rest": 79}, "states_at_the_fermi_level_per_eV_per_atom_of_its_element": {"Rh 4d": 0.52, "Cu 3d": 0.075}}, "structure": {"cell": {"a": 4.558, "c": 8.533}, "sites": [["Mg", "2c", 0, 0, 0.3004], ["Mg", "2d", "1/3", "2/3", 0.09], ["Mg", "2d", "1/3", "2/3", 0.4464], ["Rh", "1a", 0, 0, 0], ["Cu", "2d", "1/3", "2/3", 0.7724]], "relaxed_in": "r²SCAN", "starting_structure": "a calculated one from the Alexandria database"}, "ground_state": {"method": "r²SCAN", "program": "our DFT code", "energy_above_hull_meV_per_atom": 107, "magnetic_order": "none"}, "notes_on_the_results": {"notes": ["Within 1.5 eV of the Fermi level the density of states, per eV and atom and averaged over about 0.1 eV, is highest (0.80) at the lower end of that range. Within 1.5 eV of the Fermi level it is lowest (0.24) at +0.60 eV.", "The rest of the states lies in shells that aren't named, such as most elements' outer s, or in no orbital, as between the atoms. At the Fermi level it is so large that the named shells are a poor description. Most metals' empty p shells aren't projected on, so their neighbours' counts and shares take in part of that weight."]}, "run_times": {"this_property": ["Our DFT code, r²SCAN single point with density of states (9 atoms, 324 k-points, 2,312-point k-mesh for the density of states): 33 s on 16 vCPUs (Intel Xeon)."]}}